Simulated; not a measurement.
{"formula": "Nb3Al", "space_group": "Pm-3n", "property": "core-level shift in X-ray photoemission", "of": {"line": "Al 2p", "reference": "aluminium, in space group 225"}, "method": {"name": "r²SCAN without spin–orbit coupling, with a core electron lifted to the Fermi level on one atom in a supercell of 32 atoms, and the valence electrons relaxed (ΔSCF). Our own script subtracts the reference crystal's result", "program": "VASP 6.6.1", "known_error": "In our tests on 43 lines of metals it missed the measured shifts by 0.3 eV on average, and Pd's and Pt's in intermetallics were about 0.6 too high."}, "notes": ["A positive shift is a higher binding energy than the reference's. The initial-state part is from the level's depth in the ground state, and the screening part is positive where the hole is screened less well than in the reference. Satellites, vibrations and surfaces are left out.", "The level's depth is from the crystal's own cell, and the screening part from two runs of the supercell with the same settings, with the hole and without. There the hole's atom is a species of its own, and the others may have softer PAW files.", "The reference was calculated at its measured structure."], "structure": {"cell": {"a": 5.184}, "sites": [["Nb", "6c", 0.25, 0, 0.5], ["Al", "2a", 0, 0, 0]], "relaxed_in": "r²SCAN", "starting_structure": "a calculated one from the Materials Project"}, "values": {"binding_energy_from_the_fermi_level_eV": 71.32, "binding_energy_shift_eV": -1.38, "initial_state_part_eV": -1.68, "screening_part_eV": 0.29, "counted_from": "the Fermi level", "reference_counted_from": "the Fermi level"}, "ground_state": {"method": "r²SCAN", "program": "our DFT code", "energy_above_hull_meV_per_atom": 37, "magnetic_order": "none"}, "run_times": {"this_property": ["VASP, r²SCAN ground state with its core levels, 2 runs: 12 s (1 atom, 23×23×23 k-mesh) and 32 s (8 atoms, 686 k-points) on 16 vCPUs.", "VASP, r²SCAN ΔSCF core-level binding energy from a ground state and a core-hole run, 2 runs (4×4×4 k-mesh): 77 s (27 atoms) and 3.7 min (32 atoms) on 16 vCPUs.", "Together these used 91 vCPU-minutes.", "Its runs, timed or not, include those on its reference."]}}